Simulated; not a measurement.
{"formula": "YIr", "space_group": "Pm-3m", "property": "relaxed structure and ground state", "method": {"name": "LAK", "program": "VASP 6.6.1", "in_general": "The crystal is relaxed with density functional theory in VASP, a plane-wave PAW code, using LAK, a meta-GGA functional, with spin. DFT starts from a learned potential's guess (PET-MAD or PET-OMat) where that lies near the starting structure, and from the starting structure too where the guess goes far. A few collinear magnetic orders are tried wherever a moment survives, and the relaxation keeps the starting symmetry unless such an order lowers it. All this is at 0 K, for perfectly ordered crystals, without zero-point energy, spin–orbit coupling, a Hubbard U or long-range dispersion forces. VASP gives the energies, forces and stresses, and our own optimiser moves the atoms and the cell, with the stress corrected for the finite cutoff."}, "structure": {"cell": {"a": 3.475}, "sites": [["Y", "1a", 0, 0, 0], ["Ir", "1b", 0.5, 0.5, 0.5]], "relaxed_in": "LAK", "starting_structure": "a measured one from the Crystallography Open Database", "before_relaxation": {"space_group": "Pm-3m", "cell": {"a": 3.4}, "sites": [["Y", "1a", 0, 0, 0], ["Ir", "1b", 0.5, 0.5, 0.5]]}}, "values": {"volume_Å3_per_atom": 20.97, "density_g_per_cm3": 11.13, "formation_energy_eV_per_atom": -0.915, "band_gap_eV": 0.0, "magnetic_order": "antiferromagnetic", "net_spin_moment_μB_per_formula_unit": 0.0, "largest_atomic_spin_moment_μB": 0.6}, "measured": ["Measured at an unlisted temperature: a = 3.400 Å (Zeitschrift für Metallkunde 80, 192, 1989; COD 1523282). The relaxed volume is 6.8% larger."], "notes_on_the_results": {"notes": ["Relaxed YIr: space group Pm-3m, 2 atoms in the primitive cell, 20.97 Å³ per atom, 11.13 g/cm³", "Neighbours: Y has 8 Ir at 3.01 Å and 6 Y at 3.47 Å. Ir has 8 Y at 3.01 Å and 6 Ir at 3.47 Å.", "Formation energy: −0.915 eV per atom, from hcp Y (space group P6_3/mmc, ferromagnetic in LAK, unlike the real metal) and fcc Ir (space group Fm-3m).", "Magnetism: antiferromagnetic, with no net moment. Spins are opposed in 1/3 of the Ir–Ir pairs at 3.47 Å and in 2/3 at 4.91 Å. The spins form alternating (100) layers, 3.5 Å apart. The moments within atomic spheres, whose radii are about 0.4 of each atom's shortest bond and so grow with it, are Ir ±0.60 μB.", "This is the lowest state found from seven collinear starts. On the structure relaxed from parallel spins, rougher runs with fewer k-points give the states these energies in meV per Ir, by the share of Ir–Ir pairs that are opposed: this order (1/3 at 3.48 Å and 2/3 at 4.92 Å), −2.6; parallel on Ir, 0; 1/6 at 3.48 Å and 1/3 at 4.92 Å, +13.8; no moments, +34. With each relaxed and with the full k-points, this state lies 5.3 meV per Ir below the state whose large Ir spins are parallel. The list leaves out further states, from +46 up.", "This order strains the crystal by up to 1.4%, which is averaged out in the structure above.", "Band gap (LAK): none, as the valence and conduction bands overlap, by at least 0.34 eV. The density of states at the Fermi level, averaged over about 0.1 eV, is 0.16 per eV per atom."]}, "run_times": {"this_calculation": ["VASP, LAK single point, 9 runs (light settings): from 36 s (2 atoms, 11×11×11 k-mesh) to 11 min (8 atoms, 256 k-points, spin-polarised) on 4 vCPUs (AMD EPYC), summing to 31 min.", "VASP, LAK single point, 2 runs (8 atoms, 256 k-points, spin-polarised): 6.0 min (light settings) and 8.1 min on 16 vCPUs (AMD EPYC).", "The learned potential PET-OMat, finite-difference Hessian to precondition DFT's relaxation, 6 runs: from 6 s to 9 s (both of those: 2 atoms) on 4 vCPUs (AMD EPYC), summing to 45 s.", "VASP, LAK relaxation (2 atoms, 1,372 k-points, spin-polarised, 4 steps): 6.1 min on 4 vCPUs (AMD EPYC).", "VASP, LAK relaxation, 5 runs (spin-polarised): from 3.3 min (4 atoms, 216 k-points, 5 steps) to 17 min (8 atoms, 144 k-points, 5 steps) on 16 vCPUs, summing to 40 min.", "VASP, LAK single point with band energies (4 atoms, 1,728 k-points, bands at 616 k-points, spin-polarised): 24 min on 16 vCPUs (AMD EPYC).", "Together these used 23 vCPU-hours."]}}